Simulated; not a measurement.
{"formula": "Mn3Rh4Sn", "space_group": "I4/mmm", "property": "Mössbauer parameters", "of": {"nucleus": "119Sn"}, "method": {"name": "r²SCAN", "program": "dft", "known_error": "In our tests its isomer shifts missed 27 measured ones by 0.12 mm/s on average, and its splittings were typically a quarter off, and too large for tin(II)."}, "notes": ["The parameters are for atoms at rest. Velocities are for the γ ray of 23.87 keV. The splitting has the sign of eQVzz, for the excited level's tabulated quadrupole moment Q of −132 mb (Stone, IAEA, INDC(NDS)-0833, 2021).", "The hyperfine field rests on the calculated magnetic order, leaves out its orbital and dipolar parts, and isn't given as a value. At Sb in Pd₂MnSb it was 15% too large (Phys. Rev. C 13, OSTI 7362589).", "The isomer shift is against CaSnO₃ or SnO₂, from the density at the nucleus by a straight line that is fitted to the measured shifts of 27 sites. How well it ranks similar crystals hasn't been tested.", "Spin–orbit coupling is left out, which can move the gradients at and beside Sn. In our tests it moved some heavy elements' by next to nothing, and Bi's in Bi₂Se₃ by over half.", "The gradients are those of the magnetic state, whose order, uneven filling of the orbitals or slight distortion can give a site a gradient or an asymmetry that the structure's symmetry forbids.", "The remaining notes are on the crystal's structure and ground state.", "r²SCAN can give a metal moments that are too large, or that the real one lacks, and can choose the wrong order.", "r²SCAN's large moments on Mn made several metals' volumes over 5% too large in our tests."], "values": {"sites": {"Sn": {"isomer_shift_mm_per_s": 1.3, "quadrupole_splitting_mm_per_s": -0.09, "Vzz_1e21_V_per_m2": 1.14, "asymmetry": 0, "Vzz_axis": "along c", "contact_hyperfine_field_T": null}}}, "structure": {"cell": {"a": 4.357, "c": 12.341}, "sites": [["Mn", "2a", 0, 0, 0], ["Mn", "4e", 0, 0, 0.2482], ["Rh", "8g", 0, 0.5, 0.1275], ["Sn", "2b", 0, 0, 0.5]], "relaxed_in": "r²SCAN", "starting_structure": "a calculated one from the Alexandria database"}, "ground_state": {"method": "r²SCAN", "program": "dft", "energy_above_hull_meV_per_atom": 0, "magnetic_order": "ferromagnetic"}, "notes_on_the_results": {"notes": ["At Sn the calculation gives a contact hyperfine field of +13.9 T, counted as positive along the crystal's net spin moment.", "By Löwdin's projections, Sn's valence shell holds 1.34 s and 2.94 p electrons, of which the p orbital along the axis of Vzz holds 0.96 electrons, and the two across it 0.99 each on average. These counts move charge from anions to cations, so they compare only between sites with like neighbours, and to about 0.03 electron. In our tests an imbalance of under 0.2 electron followed the gradient poorly. In a few test crystals an s electron was worth about +3.6 mm/s of shift, and a p electron −0.4."]}, "run_times": {"this_property": ["r²SCAN single point with electric field gradients, 2 runs (8 atoms, spin-polarised): 44 s (1,728 k-points) and 74 s (4,000 k-points) on 16 vCPUs (AMD EPYC).", "r²SCAN single point (8 atoms, 800 k-points, spin-polarised): 77 s on 4 vCPUs (AMD EPYC).", "Together these used 37 vCPU-minutes."]}}